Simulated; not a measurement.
{"formula": "Nb9O21(PO4)", "space_group": "I-4", "property": "piezoelectric response", "method": {"name": "r²SCAN, from the Berry phases and stresses of strained cells, the Born charges and the vibrations at Γ, at 0 K", "program": "dft", "known_error": "In our tests of r²SCAN on three crystals like wurtzite, d₃₃ was 2 to 20% from the measured one, and a soft crystal's coefficients, or those whose electrons' and atoms' parts largely cancel, can be much further off."}, "notes": ["The remaining notes are on the crystal's structure and ground state.", "The gap in r²SCAN is typically 20 to 30% too narrow, by our tests."], "structure": {"cell": {"a": 15.671, "c": 3.823}, "sites": [["Nb", "2a", 0, 0, 0], ["Nb", "8g", 0.1093, 0.2181, -0.0068], ["Nb", "8g", 0.1131, 0.6709, -0.0036], ["P", "2c", 0, 0.5, 0.25], ["O", "2b", 0, 0, 0.5], ["O", "8g", 0.0106, 0.7198, -0.0097], ["O", "8g", 0.0508, 0.4352, 0.469], ["O", "8g", 0.053, 0.116, -0.0023], ["O", "8g", 0.1128, 0.252, 0.4912], ["O", "8g", 0.1554, 0.3553, -0.0095], ["O", "8g", 0.1753, 0.7799, 0.0175]], "relaxed_in": "r²SCAN", "starting_structure": "a measured one from the Crystallography Open Database"}, "values": {"largest_longitudinal_e_C_per_m2": null, "largest_longitudinal_d_pC_per_N": null, "largest_shear_d_pC_per_N": null, "size_of_hydrostatic_d_pC_per_N": null, "largest_longitudinal_g_mV_m_per_N": null, "largest_thickness_coupling_k2_percent": null, "largest_shear_thickness_coupling_k2_percent": null, "largest_clamped_film_e31f_C_per_m2": null, "largest_harvesting_figure_GPa": null, "e_C_per_m2": null, "d_pC_per_N": null}, "ground_state": {"method": "r²SCAN", "program": "dft", "energy_above_hull_meV_per_atom": 0, "magnetic_order": "none"}, "notes_on_the_results": {"notes": ["No reliable coefficients were found. A vibration at Γ is imaginary, at 150i cm⁻¹, so in r²SCAN the crystal would distort, unless zero-point motion or heat holds it. The response to a strain is given only at a minimum. That vibration's kinetic energy is 76% Nb and 24% O. Moving the atoms along the vibration at 150i cm⁻¹ would lower the space group to C2."]}, "run_times": {"this_property": ["r²SCAN DFPT Γ-point phonons, permittivity and Born charges with their ground state (35 atoms, 40 k-points, further k-points of its own for the field's response): 3.6 min on 16 vCPUs (AMD EPYC)."]}}